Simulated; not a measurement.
{"material": "amorphous Ge₃Sb₂Te₆", "nominal_atomic_percent": {"Ge": 27.27, "Sb": 18.18, "Te": 54.55}, "how_its_cells_were_made": "A learned potential (a NEP) cooled 6 melts of about 99 atoms (starting temperature 1200 K) at 0.7 to 6.3 K/ps, under 0.3 GPa, and another, PET-MAD, annealed them. VASP, in r²SCAN+rVV10 without spin, then relaxed each glass's atoms and volume at 0 K. The melts were cooled under a load, which was chosen to bring six trial glasses near their measured densities. So fast a quench leaves more disorder than a real glass has, and the composition may really crystallise or unmix.", "remarks": ["Some of these results are doubtful; see the notes after them."], "cells": 5, "density": {"method": "The volume that VASP's r²SCAN+rVV10 gave after the learned potential's quench.", "known_error": "It was about 4% under the measured density in 32 chalcogenide glasses and films.", "g_per_cm3": 5.63}, "thermal_conductivity": {"method": "Calculated by the harmonic theory of Allen and Feldman, in r²SCAN+rVV10 without spin, by our plane-wave PAW DFT code. That relaxed each cell's atoms again at its volume, to 0.003 eV/Å, and found its force constants by perturbation theory, at 300 eV and Γ. They were interpolated to 4×4×4 wavevectors. The long-ranged forces of the Born charges are left out in every cell, where the filled and empty levels at that k-point, which may be a defect's, lie within 0.5 eV, and the levels there are smeared by 0.05 eV. A mode's diffusivity sums its couplings to the others by the heat flux, and we gave that sum's delta function a Gaussian's standard deviation of 0.28 to 0.3 meV, which is four spacings of the lower half of the modes. The modes have Bose–Einstein statistics, and the structure is frozen at every temperature. Anharmonicity, the long free paths of sound waves, any electrons' heat and a film's interfaces are left out.", "known_error": "It usually reads low, and it failed its check on changes. For about 35 chalcogenide glasses and films at room temperature, it gave a median of about 0.75 of the measured value, and 0.6 to 1.15 for eight in ten. Most bulk selenides read about 0.7, as did Ge₂Sb₂Te₅, the best-measured film, while one laboratory's films and two Te-rich glasses mostly read high. It followed the changes among bulk Ge–Ga–Se glasses, but among like tellurides it did worse than assuming none. Other temperatures are unchecked, and many such glasses soften or crystallise below 600 K.", "numerical_tests": "In tests on about ten chalcogenide cells, another k-point moved the value at 300 K by up to 4%, and the recommended 500 eV by about 1% at most. Leaving out the Born charges' forces lowered it by 2 to 6%. VASP's force constants, with our own sum, gave 7% more in one cell. Twice the atoms moved GeSe₂'s by −1 ± 3%.", "cautions": ["Some of these results are doubtful; see the notes after them."], "at_300_k_w_per_m_k": 0.156, "its_standard_error_over_the_cells": 0.004, "by_cell_at_300_k_w_per_m_k": {"1": 0.17, "2": 0.156, "3": 0.154, "4": 0.154, "5": 0.149}, "thermal_diffusivity_at_300_k_mm2_per_s": 0.127, "by_temperature_w_per_m_k": {"100 K": 0.147, "150 K": 0.152, "200 K": 0.155, "250 K": 0.156, "300 K": 0.156, "400 K": 0.157, "500 K": 0.157, "600 K": 0.157}, "notes_on_the_results": {"cautions": ["In cell 2, some interpolated modes away from Γ are imaginary, and are left out."]}}, "minimum_thermal_conductivity": {"method": "Cahill and Pohl's formula, for comparison, with the speeds of sound from Voigt's averages of VASP's r²SCAN+rVV10 elastic constants. For those a learned potential proposed how the ions follow a strain.", "known_error": "It reads high. For about 35 chalcogenides, the value at 300 K was a median 1.3 times the measured one, and 1.1 to 2.1 for eight in ten. Such cells' Young's moduli average about 14% under the measured ones, so the speeds are probably a little low.", "longitudinal_and_transverse_speeds_km_per_s": [2.36, 1.29], "at_300_k_w_per_m_k": 0.26, "at_high_temperature_w_per_m_k": 0.27}, "thermodynamics": {"method": "Our harmonic sums over the same r²SCAN+rVV10 modes of our DFT code, at constant volume.", "known_error": "They weren't checked against measurements. They leave out anharmonicity, expansion, the glass transition and the configurational entropy.", "heat_capacity_j_per_g_k": {"100 K": 0.181, "150 K": 0.202, "200 K": 0.211, "250 K": 0.215, "300 K": 0.218, "400 K": 0.22, "500 K": 0.221, "600 K": 0.222}, "vibrational_entropy_at_300_k_j_per_k_and_mole_of_atoms": 47.7, "zero_point_energy_mev_per_atom": 19.3}, "vibrations": {"method": "Our sums over the same harmonic r²SCAN+rVV10 modes and Allen–Feldman diffusivities of our DFT code, with the cells pooled. A participation ratio is 1 where all atoms share a mode's energy equally.", "known_error": "They weren't checked against measurements. In four cells of various glasses, VASP's wavenumbers agreed within about 5 cm⁻¹ (root mean square). So small a cell describes the lowest band poorly, and overstates a localised mode's participation ratio.", "columns": ["per cent of the modes", "their mean diffusivity in mm²/s", "per cent of the conductivity at 300 K", "their mean participation ratio at Γ"], "by_wavenumber_per_cm": {"0 to 20": [3.0, 0.505, 12.3, 0.39], "20 to 40": [11.1, 0.291, 25.9, 0.49], "40 to 60": [15.7, 0.206, 25.8, 0.49], "60 to 80": [15.4, 0.15, 18.4, 0.48], "80 to 100": [9.6, 0.088, 6.7, 0.32], "100 to 120": [6.1, 0.053, 2.6, 0.18], "120 to 140": [7.8, 0.045, 2.7, 0.21], "140 to 160": [10.5, 0.042, 3.4, 0.22], "160 to 180": [8.3, 0.025, 1.6, 0.16], "180 to 200": [4.7, 0.009, 0.3, 0.06], "200 to 220": [3.8, 0.006, 0.2, 0.05], "220 to 240": [2.9, 0.004, 0.1, 0.03], "240 to 260": [0.7, 0.0, 0.0, 0.03], "260 to 280": [0.3, 0.0, 0.0, 0.02]}}, "notes_on_the_results": {"remarks": ["3 of the 6 melts showed Bragg peaks at first, and ended amorphous only when cooled again, faster.", "1 of the 6 melts ended with crystallites or stacked layers, and is left out."]}, "run_times": ["melt and quench on a learned NEP in LAMMPS, and an anneal on PET-MAD-S 1.6, 6 runs (99 atoms): 935 to 1,819 s each on 4 vCPUs (AMD EPYC).", "r²SCAN+rVV10 relaxation, perturbation theory and Allen–Feldman sums in our DFT code, 5 runs (99 atoms): 1,082 to 3,377 s each on 16 vCPUs (AMD EPYC)."]}